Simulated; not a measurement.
{"formula": "MnSnGeCl6", "space_group": "P-31c", "property": "magnetic ground state among collinear orders", "method": {"name": "r²SCAN+U+rVV10 (U = 1.7 eV on Mn)", "program": "dft", "known_error": "On oxides and halides with a U in our tests, it told rightly whether a magnet has a net moment or is an antiferromagnet in 158 of 184, missed measured ordered moments by 0.3 μB on average, and gave an order to 10 of 11 that really have none. Its competing phases and elements may have used any of our builds. Put on one zero, their energies agreed within 0.13 meV per atom in nine of ten, but about one magnetic run in fifty ended in another state."}, "notes": ["The moments are spins alone, and a site's is that within a sphere whose radius is about 0.4 of its atom's shortest bond.", "The values with spin–orbit coupling rest on a further run, with no atom moved and the spins started along c. All the others leave it out.", "In our tests on five chlorides and bromides, the gap in r²SCAN with a U was up to 1.5 eV too narrow.", "With spin–orbit coupling a gap in r²SCAN+U+rVV10 is usually too narrow, so it needn't be nearer the real one than the gap without."], "caution": "Some of these results are doubtful; see the notes after them.", "structure": {"cell": {"a": 6.631, "c": 12.212}, "sites": [["Mn", "2c", "1/3", "2/3", 0.25], ["Sn", "2b", 0, 0, 0], ["Ge", "2d", "2/3", "1/3", 0.25], ["Cl", "12i", 0.0133, 0.3613, 0.1302]], "relaxed_in": "r²SCAN+U+rVV10 (U = 1.7 eV on Mn)", "starting_structure": "a calculated one from the Alexandria database"}, "values": {"magnetic_order": "antiferromagnetic", "kind_of_order_is_decided_in_this_method": true, "net_moment_μB_per_formula_unit": 0.0, "site_moments_μB": {"Mn": [4.49, -4.49]}, "with_spin_orbit": {"sizes_of_spin_moments_μB": {"Mn": 4.49}}, "without_it_on_the_same_k_points": {"sizes_of_spin_moments_μB": {"Mn": 4.49}}, "list_of_orders": [{"order": "spins opposed in 2/3 of the Mn–Mn pairs at 6.63 Å and 1/3 at 7.21 Å", "energy_meV_per_magnetic_atom": -1.1}, {"order": "the ground state's order (spins opposed in none of the Mn–Mn pairs at 6.63 Å and all at 7.21 Å)", "energy_meV_per_magnetic_atom": -0.9}, {"order": "spins opposed in 2/3 of the Mn–Mn pairs at 6.63 Å and half at 7.21 Å", "energy_meV_per_magnetic_atom": -0.7}, {"order": "spins opposed in none of the Mn–Mn pairs at 6.63 Å and half at 7.21 Å", "energy_meV_per_magnetic_atom": -0.5}, {"order": "parallel spins", "energy_meV_per_magnetic_atom": 0}]}, "ground_state": {"method": "r²SCAN+U+rVV10", "program": "dft", "energy_above_hull_meV_per_atom": 52}, "notes_on_the_results": {"notes": ["By their coarse meshes of k-points, the list's energies can be several meV off.", "Spins are parallel out to 6.63 Å, and opposed in all of the Mn–Mn pairs at 7.21 Å and in all at 9.79 Å. The spins form alternating (001) layers, 6.1 Å apart. With its spins parallel, the net moment is 5.00 μB per formula unit, which counts the spin outside the spheres too.", "This is the lowest state found from six collinear starts. The list's distances and energies, per Mn, are from rougher runs with fewer k-points, on the structure relaxed from parallel spins. With the full k-points, and relaxed only where that promised a gain, this state lies 0.9 meV per Mn below parallel spins. Relaxing this order promised next to no gain, so its structure is the one to which the parallel start relaxed. The order that is lowest in the list has no final run to set against this one, so the pattern of the opposed spins is in doubt. The list leaves out further states, from −0.3 up."]}}